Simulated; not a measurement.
{"formula": "Na5Y4Si4O16F", "space_group": "I-4", "property": "elastic stiffness", "method": {"name": "r²SCAN, from the stresses under strains of about 1% with the atoms relaxed, at 0 K", "program": "dft", "known_error": "In our tests of r²SCAN on semiconductors and insulators without moments, the bulk modulus was typically 6% from the measured one (167 crystals), and the shear modulus 4%, mostly too high (57)."}, "notes": ["The constants are the independent ones, in Voigt's notation, with x along a and y in the plane of a and b.", "The first three moduli are a polycrystal's, as Hill's means of Reuss's and Voigt's bounds, and they give the sound speeds and the Debye temperature. The hydrostatic bulk modulus is a single crystal's, in the limit of zero pressure. The minimum conductivity is Cahill's estimate of what vibrations alone would carry in the same solid fully disordered, at high temperature, and isn't the crystal's.", "An elastically stable crystal can still have unstable vibrations.", "The remaining notes are on the crystal's structure and ground state.", "The gap in r²SCAN is typically 20 to 30% too narrow, by our tests."], "values": {"bulk_modulus_GPa": 116, "shear_modulus_GPa": 54.5, "young_modulus_GPa": 141, "poisson_ratio": 0.3, "elastically_stable": true, "elastic_constants_GPa": {"C11": 182, "C12": 84.4, "C13": 73.6, "C33": 217, "C44": 54.6, "C66": 49.6, "C16": -6.9}, "density_g_per_cm3": 3.95, "hydrostatic_bulk_modulus_GPa": 116, "bulk_modulus_bounds_GPa": [116, 116], "shear_modulus_bounds_GPa": [54.0, 55.1], "universal_anisotropy_index": 0.11, "bulk_over_shear_modulus": 2.13, "young_moduli_along_x_y_z_GPa": [133, 133, 177], "linear_compressibilities_along_x_y_z_per_TPa": [3.05, 3.05, 2.54], "longitudinal_sound_speed_km_per_s": 6.91, "transverse_sound_speed_km_per_s": 3.72, "mean_sound_speed_km_per_s": 4.15, "debye_temperature_K": 539, "minimum_lattice_thermal_conductivity_W_per_m_K": 1.5}, "structure": {"cell": {"a": 11.556, "c": 5.401}, "sites": [["Na", "2a", 0, 0, 0], ["Na", "8g", 0.0891, 0.3946, 0.489], ["Y", "8g", 0.1154, 0.8177, 0.476], ["Si", "8g", 0.1037, 0.2471, 0.9887], ["O", "8g", 0.0338, 0.2076, 0.741], ["O", "8g", 0.0486, 0.1853, 0.2316], ["O", "8g", 0.1093, 0.3873, 0.0183], ["O", "8g", 0.2036, 0.7638, 0.0667], ["F", "2b", 0, 0, 0.5]], "relaxed_in": "r²SCAN", "starting_structure": "a calculated one from the Materials Project"}, "ground_state": {"method": "r²SCAN", "program": "dft", "energy_above_hull_meV_per_atom": 3, "magnetic_order": "none"}, "run_times": {"this_property": ["r²SCAN relaxation in a fixed cell for the elastic constants, 5 runs (30 atoms, 48 k-points): from 13 s (2 steps) to 56 s (5 steps) on 16 vCPUs (AMD EPYC), summing to 2.9 min."]}}